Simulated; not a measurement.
{"formula": "Bi4Mg(P2O7)4", "space_group": "P1", "property": "orbital make-up of the electronic states", "method": {"name": "r²SCAN, with Löwdin's projections of the states", "program": "our DFT code", "known_error": "In our tests on 61 crystals, our DFT code and VASP agreed within 0.05 eV on a centre and 1 point on a share nine times in ten, but another choice of orbitals often changes a share by 10 to 60% of itself, and typically moves a centre by 0.1 eV, or by 0.3 for an early metal's d and 0.7 for a metal's p."}, "notes": ["Our DFT code projects the states on free atoms' orbitals, made orthogonal by Löwdin's method, and our own script averages over energy, so counts and shares are approximate.", "A shell's centre is the mean energy of the middle 80% of its filled states, over all its element's atoms, and its marks are the means around their 10% and 90% points. Its count includes its share of the bonds, so a formally empty shell has one too.", "What a shell has below the lowest energy that is counted, as in the 2s bands of N, O and F, is left out, so its count can be short.", "Energies are from the valence-band top, and states are counted down to −12 eV, or −17 for Bi 6s. A shell may have gaps between its marks, so its centre is a mean and needn't be a level. Weight in a distant band can pull a mark far out, and the centre too.", "The shares of the highest filled and the lowest empty state are means over any states that are degenerate with them. Those within 0.3 eV can differ, since a flatter band nearby can outweigh that state.", "The rest of the states lies in shells that aren't named, such as most elements' outer s, or in no orbital, as between the atoms. Most metals' empty p shells aren't projected on, so their neighbours' counts and shares take in part of that weight.", "These states are calculated without spin–orbit coupling, which would split Bi 6p."], "caution": "The crystal's structure or ground state is in some doubt; see the notes after the results.", "values": {"filled_shells": {"Bi 6s": {"electrons_per_atom": 1.7, "centre_eV": -8.15, "lower_mark_eV": -11.7, "upper_mark_eV": -0.9}, "Bi 6p": {"electrons_per_atom": 1.2, "centre_eV": -5.19, "lower_mark_eV": -8.2, "upper_mark_eV": -2.1}, "P 3p": {"electrons_per_atom": 1.1, "centre_eV": -5.75, "lower_mark_eV": -9.6, "upper_mark_eV": -2.8}, "O 2p": {"electrons_per_atom": 5.0, "centre_eV": -3.37, "lower_mark_eV": -7.4, "upper_mark_eV": -1.0}}, "shares_within_0.3_eV_of_the_valence_band_top_percent": {"O 2p": 83, "Bi 6s": 11, "Bi 6p": 2, "P 3p": 1, "the rest": 3}, "shares_within_0.3_eV_of_the_conduction_band_bottom_percent": {"O 2p": 57, "Bi 6s": 32, "P 3p": 2, "the rest": 8}, "shares_of_the_highest_filled_state_percent": {"O 2p": 83, "Bi 6s": 12, "Bi 6p": 2, "P 3p": 1, "the rest": 2}, "shares_of_the_lowest_empty_state_percent": {"O 2p": 58, "Bi 6s": 31, "P 3p": 2, "the rest": 9}}, "structure": {"cell": {"a": 5.125, "b": 8.889, "c": 13.236, "alpha": 77.73, "beta": 88.97, "gamma": 87.98}, "sites": [["Bi", "1a", 0, 0, 0], ["Bi", "1a", 0.0227, 0.5669, 0.4938], ["Bi", "1a", 0.5448, 0.4863, 0.0368], ["Bi", "1a", 0.577, 1.017, 0.5319], ["Mg", "1a", 0.0449, 0.167, 0.7297], ["P", "1a", 0.0356, 0.6661, 0.8904], ["P", "1a", 0.0442, 0.2853, 0.1656], ["P", "1a", 0.0422, 0.2367, 0.4005], ["P", "1a", 0.0654, 0.8291, 0.6714], ["P", "1a", 0.4779, 0.81, 0.1278], ["P", "1a", 0.5101, 0.245, 0.8613], ["P", "1a", 0.5247, 0.7653, 0.3581], ["P", "1a", 0.532, 0.3642, 0.6476], ["O", "1a", 0.0311, 0.6814, 0.7706], ["O", "1a", 0.1009, 0.2197, 0.2817], ["O", "1a", 0.1026, 0.1595, 0.1095], ["O", "1a", 0.1543, 0.3893, 0.4076], ["O", "1a", 0.1873, 0.7997, 0.1156], ["O", "1a", 0.1849, 0.0961, 0.4646], ["O", "1a", 0.2081, 0.4312, 0.1285], ["O", "1a", 0.2394, 0.7281, 0.3785], ["O", "1a", 0.2893, 0.138, 0.8551], ["O", "1a", 0.3277, 0.6388, 0.9214], ["O", "1a", 0.3554, 0.837, 0.6512], ["O", "1a", 0.3703, 0.2256, 0.6421], ["O", "1a", 0.4468, 0.5137, 0.579], ["O", "1a", 0.4812, 0.3885, 0.7675], ["O", "1a", 0.4734, 0.3041, 0.9625], ["O", "1a", 0.5497, 0.8399, 0.2356], ["O", "1a", 0.5862, 0.9465, 0.0505], ["O", "1a", 0.61, 0.8964, 0.405], ["O", "1a", 0.6256, 0.6562, 0.1192], ["O", "1a", 0.7092, 0.6267, 0.3761], ["O", "1a", 0.7523, 0.3409, 0.1575], ["O", "1a", 0.7509, 0.2277, 0.417], ["O", "1a", 0.7789, 0.171, 0.854], ["O", "1a", 0.8242, 0.329, 0.64], ["O", "1a", 0.8837, 0.5189, 0.9377], ["O", "1a", 0.9096, 0.7851, 0.5866], ["O", "1a", 0.9158, 0.807, 0.9189], ["O", "1a", 0.9446, 0.9713, 0.7021]], "relaxed_in": "r²SCAN", "starting_structure": "a calculated one from the Materials Project"}, "ground_state": {"method": "r²SCAN", "program": "our DFT code", "energy_above_hull_meV_per_atom": 70, "magnetic_order": "none"}, "notes_on_the_results": {"notes": ["The remaining notes are on the crystal's structure and ground state.", "Learned potentials relaxed some other structures of this formula and put them higher, and DFT didn't calculate them, so one may still be lower.", "The ground state's band edges weren't searched for again with spin–orbit coupling, so its gap with that may be too wide.", "In r²SCAN, a gap as narrow as this crystal's is often half the real one, or less."]}, "run_times": {"this_property": ["Our DFT code, r²SCAN single point with density of states (41 atoms, 72 k-points, 385-point k-mesh for the density of states): 5.8 min on 16 vCPUs (AMD EPYC)."]}}